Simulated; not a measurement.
{"step": "SiClI* → SiCl* + I*", "face": "CsCl-type RuSi(110)", "about": "Part of a network of reactions for the thermal atomic layer deposition of RuSi on itself. The slab was cut from the crystal at rev-vdW-DF2's lattice (a = 2.931 Å), and is 6.3 Å thick, with its lowest 50% of atoms held and Ru and Si outermost. In rev-vdW-DF2 it had the lowest surface energy of 8 endings of 5 low-index faces that aren't polar, each in its smallest cell, at chemical potentials midway between those of the film's equilibria with its two neighbouring solids. In rev-vdW-DF2's tests of this slab with Cl, CO and an adatom, a finer k-mesh than the energies' moved an energy of adsorption by up to 0.03 eV (1.5%), a wider cell (where the site was the same) by 0.02 eV (1.1%), and more held layers by 0.04 eV (2.2%), where the percentages are of those energies' mean size. The film is taken to be this form of the crystal, though it may grow in another, or be amorphous.", "method": "Plane-wave PAW DFT in our DFT code. rev-vdW-DF2 made the structures and vibrations, from starts that learned potentials proposed, and r²SCAN+rVV10, optB88-vdW and RPBE are single points on those structures. optB88-vdW is close kin to rev-vdW-DF2, so their agreement shows little, and RPBE has no dispersion, so it binds large fragments too weakly. A star marks what is adsorbed. Each fragment is alone in its cell on a clean face, where a film that grows is crowded and rough. Energies are electronic, with no zero-point energy unless they say so. The slab is Ru32Si32, with its lowest 32 atoms held, in a cell of 0.97 nm² by 22.5 Å, with a dipole correction. Its k-mesh is 2×2 shifted for structures and 3×3 for energies, which are extrapolated from a Gaussian smearing of 0.2 eV. Each energy had a search for lower electronic states. rev-vdW-DF2's also tested for a magnet, and the other methods have spin only where it found one. Wavenumbers are with the slab held still, so by the reduced mass the stretch of a bond to one of its atoms is too low, by up to about half where that atom is much the lighter. Reactants and products are each at their lowest found, and apart, from runs that aren't among those timed here. Atoms count as bonded within 1.22 times the sum of their covalent radii plus 0.1 Å, and hollows of different stacking aren't told apart.", "search": "The learned potential PET-MAD began 18 scans and 40 guesses with the bonds half made, and refined the lowest, which it also tried at 24 other places. Another learned potential climbed from 32 copies of the lowest tops. DFT tried 3 of the lowest paths, and a lower one may exist. Moves between sites and conformers are taken to be faster than the step. One calculator jumped between all these structures, which is the likely cause of any warning on its trajectory's energy.", "known_errors": ["Against 15 barriers of small molecules on Ru, Rh, Ir and NiAl, derived from measurements (three are those of functionals that match molecular beams, one of them RPBE), the mean absolute error was 0.41 eV (46% of the mean size) in rev-vdW-DF2, 0.50 (55%) in r²SCAN+rVV10, 0.35 (39%) in optB88-vdW and 0.16 (18%) in RPBE. On average rev-vdW-DF2 put the 7 from the gas 0.56 eV (77%) too low, the 5 splittings on the surface 0.29 eV (31%) too low and the 3 recombinations 0.28 eV (22%) too high. In rev-vdW-DF2, 29 differences between them of over 0.2 eV (0.87 on average) were 58% off, and 86% had the right sign. So rev-vdW-DF2 missed our pass mark (0.2 eV and 25%, with differences under 50% off and 85% right in sign). RPBE met it. Trends between faces are barely tested. No measured case had a halogen, a precursor or a large ligand, or was on Mo or a silicide.", "A random 162 steps were searched again on PET-MAD alone, about three times as hard and from another seed. In rev-vdW-DF2 its top was over 0.1 eV lower (about 14% of a typical barrier) in 24, and that much higher in 11. Only 10 of the lower ones were converged saddles that lead to the products, and those were at most 0.5 eV lower.", "As a test of the program alone, VASP made r²SCAN+rVV10 single points on the same structures for 1099 steps of smaller fragments without spin. Its barriers differed from our DFT code's by a mean 0.004 eV (0.6% of their mean size), and by at most 0.03."], "outcome": "The top is a saddle that was converged on DFT's forces, with a negative curvature along its mode. DFT relaxations from its two sides gave the structures before and after it. Those could stop at 0.05 eV/Å, so either may be a shelf and no true minimum.", "top_above_the_reactants_eV": {"rev-vdW-DF2": 0.05, "r²SCAN+rVV10": 0.03, "optB88-vdW": 0.07, "RPBE": 0.09, "range": "0.06 eV, of values near zero (0.04 eV without RPBE)"}, "reaction_energy_eV": {"rev-vdW-DF2": -0.4, "r²SCAN+rVV10": -0.45, "optB88-vdW": -0.3, "RPBE": -0.28, "range": "0.17 eV, 48% of their mean size (0.15 eV without RPBE)", "signs": "agree"}, "rates": {"about": "By transition-state theory, at kT/h over the highest in free energy of the top and the two sides, with no tunnelling, diffusion or count of equivalent paths. Where two fragments meet, a constant is per site, and is to be multiplied by both coverages. The adsorbate's atoms vibrate harmonically on a rigid slab, with imaginary modes and those under 50 cm⁻¹ raised to that, which understates the entropy of what is loosely bound.", "°C": [200, 300, 400], "forward": {"rev-vdW-DF2_zero_point_change_to_the_top_eV": -0.01, "rev-vdW-DF2_prefactor_over_the_top_at_300_°C_per_s": "1.7e+12", "log10_rate_constant_per_s": {"rev-vdW-DF2": [11.8, 11.9, 11.9], "r²SCAN+rVV10": [11.9, 12.0, 12.0], "optB88-vdW": [11.5, 11.7, 11.8], "RPBE": [11.3, 11.5, 11.6], "range": [0.6, 0.5, 0.4], "range_without_RPBE": [0.4, 0.3, 0.2]}}, "backward": {"rev-vdW-DF2_zero_point_change_to_the_top_eV": 0.0, "rev-vdW-DF2_prefactor_over_the_top_at_300_°C_per_s": "1.0e+12", "log10_rate_constant_per_s": {"rev-vdW-DF2": [7.3, 8.1, 8.7], "r²SCAN+rVV10": [6.9, 7.8, 8.4], "optB88-vdW": [8.1, 8.8, 9.3], "RPBE": [8.1, 8.8, 9.3], "range": [1.2, 1.0, 0.9], "range_without_RPBE": [1.2, 1.0, 0.9]}}}, "in_rev-vdW-DF2": {"apart": {"SiClI*": "Si to 2 Ru and 2 Si", "I*": "I to 2 Ru", "SiCl*": "Si to 2 Ru and 2 Si"}, "along_the_path": {"before": {"eV_against_the_top_on_the_structures_mesh": -0.03, "parting_Si2–I3_Å": 2.52, "bonded": "Si to 2 Ru and 1 Si"}, "top": {"eV_against_the_top_on_the_structures_mesh": 0.0, "parting_Si2–I3_Å": 2.65, "bonded": "Si to 2 Ru and 1 Si"}, "after": {"eV_against_the_top_on_the_structures_mesh": -0.44, "parting_Si2–I3_Å": 3.9, "bonded": "Si to 2 Ru and 2 Si; I to 2 Ru and 1 Si"}}, "at_the_top": {"bonds_to_the_slab_Å": {"Si2–Ru(s)": [2.4, 2.4], "Si2–Si(s)": [2.74]}, "own_bonds_Å": {"Cl1–Si2": 2.08, "Si2–I3": 2.65}, "bader_charge_e": 0.11, "bader_charges_e": {"Cl1": -0.72, "Si2": 1.18, "I3": -0.35}, "work_function_eV": {"clean": 5.14, "with_it": 5.33}, "d_band_centre_of_the_bonded_atoms_when_clean_eV": -1.33, "largest_move_of_a_slab_atom_Å": 0.18, "wavenumbers_cm-1": "22i 22 58 77 107 169 206 282 524", "structure_Å": "Cl1 0.00 0.00 3.54; Si2 0.98 -0.69 1.84; I3 2.96 -2.04 2.98; Si(s) 2.50 -1.78 -0.16; Ru(s) -0.06 -1.73 -0.06; Ru(s) 1.61 0.64 -0.06"}}, "run_times": ["a search for a fragment's poses with the learned potential PET-MAD (67 atoms): 311 s on 16 vCPUs (Intel Xeon).", "a search for a step's saddles with the learned potential PET-MAD (67 atoms): 1,015 s on 16 vCPUs (Intel Xeon).", "rev-vdW-DF2 search for a saddle and its ends in our DFT code, with the learned potential PET-MAD choosing the steps, 2 runs (67 atoms): 790 to 1,326 s each on 16 vCPUs (AMD EPYC).", "rev-vdW-DF2 relaxation of a slab in our DFT code (64 atoms): 22 s on 16 vCPUs (AMD EPYC).", "rev-vdW-DF2 single point on a slab in our DFT code, with a search for lower electronic states, 3 runs (64 to 67 atoms): 13 to 150 s each on 16 vCPUs (AMD EPYC).", "r²SCAN+rVV10 single point on a slab in our DFT code, with a search for lower electronic states, 2 runs (64 to 67 atoms): 57 to 223 s each on 16 vCPUs (AMD EPYC, Intel Xeon).", "optB88-vdW single point on a slab in our DFT code, with a search for lower electronic states, 2 runs (64 to 67 atoms): 25 to 31 s each on 16 vCPUs (AMD EPYC).", "RPBE single point on a slab in our DFT code, with a search for lower electronic states, 2 runs (64 to 67 atoms): 15 to 23 s each on 16 vCPUs (AMD EPYC).", "searches for saddles and their ends with a learned potential, and not DFT (67 atoms): 16 s on one shared H100.", "rev-vdW-DF2 force constants of an adsorbate by finite differences in our DFT code (67 atoms): 267 s on 16 vCPUs (Intel Xeon)."]}